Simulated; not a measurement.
{"formula": "RbZnBr3", "space_group": "Cmc2_1", "property": "refractive index and optical absorption", "method": {"name": "r²SCAN+rVV10 by independent particles, moved to HSE06's gap, without excitons, local fields, phonons or spin–orbit coupling", "program": "dft", "known_error": "In our tests on 54 crystals with direct gaps over 1.2 eV, it missed the refractive index measured below the gap by 3% on average, while Abbe numbers were about a quarter too high, and absorption near the edge was often only half the measured."}, "notes": ["The onsets rest on HSE06's gap, which is too narrow in such halides, and leave out excitons, which lower a real edge and so take back part of that error. In our tests on five, that gap lay from 1.5 eV under the measured edge of absorption to 0.3 above it.", "The remaining notes are on the crystal's structure and ground state.", "The gap of a halide in r²SCAN+rVV10 is typically 25 to 35% too narrow, by our tests."], "caution": "Some of these results are doubtful; see the notes after them.", "structure": {"cell": {"a": 7.675, "b": 13.342, "c": 6.274}, "sites": [["Rb", "4a", 0, 0.1362, 0], ["Zn", "4a", 0, 0.4279, 0.1223], ["Br", "4a", 0, 0.3979, 0.5098], ["Br", "8b", 0.2314, 0.1412, 0.508]], "relaxed_in": "r²SCAN+rVV10", "starting_structure": "a calculated one from the Open Quantum Materials Database"}, "values": {"refractive_index_at_long_wavelengths": 1.78, "electronic_permittivity": 3.16, "refractive_index_at_589_nm": 1.81, "refractive_index_at_589_nm_by_polarisation": {"along a": 1.85, "along b": 1.79, "along c": 1.8}, "birefringence_at_long_wavelengths": 0.048, "birefringence_at_589_nm": 0.053, "abbe_number": 32, "onset_of_direct_absorption_at_1_per_μm_eV": 4.87, "onset_above_band_gap_eV": 0.06, "onset_of_direct_absorption_at_10_per_μm_eV": 5.49, "direct_absorption_at_589_nm_per_μm": 0, "efficiency_of_an_ideal_solar_cell_0.5_μm_thick_by_direct_absorption_percent": 0.0}, "ground_state": {"method": "r²SCAN+rVV10", "program": "dft", "energy_above_hull_meV_per_atom": 9, "magnetic_order": "none"}, "notes_on_the_results": {"notes": ["Every transition is moved up by 0.69 eV, which makes the least direct gap 4.81 eV, as in HSE06. That is also its band gap.", "The transition across r²SCAN+rVV10's least direct gap, at Γ, is allowed: its Kane energy 2|p|²/m is 3.04 eV, as a mean over polarisations (9.1 along a, 0.00 along b and 0.00 along c). Another strong transition lies only 0.12 eV higher, and isn't counted.", "Some polarisation reaches 1 per μm at 4.82 eV, and at 4.97 eV all of them do, a spread of 0.16 eV. By axis, it is first reached at 4.82 eV along a, 4.92 eV along b and 4.97 eV along c.", "Up to 12 eV, the mean ε₂, smoothed by 0.1 eV, has a peak of 5.3 at 8.4 eV.", "Spin–orbit coupling, which is left out, narrows the least direct gap by 0.13 eV, and may move the onsets by as much.", "The remaining notes are on the crystal's structure and ground state.", "The crystal's relaxation moved far from the starting structure.", "The crystal's relaxation began in space group P2_1 with 10 atoms in the primitive cell, and ended within 0.03 Å of the higher symmetry of space group Cmc2_1."]}, "run_times": {"this_property": ["HSE06 single point with band energies (10 atoms, 20 k-points, bands at 6 k-points): 16 s on 16 vCPUs (Intel Xeon).", "r²SCAN+rVV10 single point with independent-particle optics (10 atoms, 60 k-points, 30-point k-mesh for the optics, 98 bands, k·p interpolation between the k-points): 59 s on 4 vCPUs (Intel Xeon).", "r²SCAN+rVV10 single point with independent-particle optics (10 atoms, 60 k-points, 1 k-point for the optics, 27 empty bands): 58 s on 4 vCPUs (Intel Xeon).", "Together these used 12 vCPU-minutes."]}}